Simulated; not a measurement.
{"formula": "Ca2LaYS4", "space_group": "P2/m", "property": "plasma frequency and Fermi velocity", "method": {"name": "r²SCAN", "program": "The DFT code and BoltzTraP2 26.3.1", "known_error": "In our tests on 28 metals, its plasma frequencies missed the measured ones by 13% in the median and were mostly too high, most of all in the magnets Fe and FeSn, at 1.7 and 2.6 times the measured."}, "notes": ["BoltzTraP2 interpolated the bands from 2194 irreducible k-points. The sums over the Fermi surface are at 300 K, without spin–orbit coupling. The plasma frequency is Drude's, unscreened. All electrons are taken to have one mean free path λ, which isn't calculated. Correlations that make electrons heavier are left out."], "structure": {"cell": {"a": 6.955, "b": 4.002, "c": 7.03, "beta": 109.12}, "sites": [["Ca", "1a", 0, 0, 0], ["Ca", "1e", 0.5, 0.5, 0], ["La", "1f", 0, 0.5, 0.5], ["Y", "1g", 0.5, 0, 0.5], ["S", "2m", 0.2624, 0, 0.7573], ["S", "2n", 0.2595, 0.5, 0.2502]], "relaxed_in": "r²SCAN", "starting_structure": "a calculated one from the Alexandria database"}, "values": {"plasma_frequency_eV": 4.08, "rms_fermi_velocity_1e5_m_per_s": 6.31, "resistivity_times_mean_free_path_1e-16_ohm_m2": 19.7, "lowest_plasma_frequency_eV": 3.41, "highest_plasma_frequency_eV": 4.47, "resistivity_times_mean_free_path_along_best_axis_1e-16_ohm_m2": 16.9, "resistivity_times_mean_free_path_along_worst_axis_1e-16_ohm_m2": 26.4}, "ground_state": {"method": "r²SCAN", "program": "dft", "energy_above_hull_meV_per_atom": 52, "magnetic_order": "none"}, "notes_on_the_results": {"notes": ["The plasma frequency is 4.47 eV at 2° from a, 4.27 along b and 3.41 at 2° from the normal to the ab plane, with a root mean square of 4.08. On their own k-mesh, these sums have 0.37 states per eV and atom at the Fermi level.", "The resistivity times λ is 16.9 × 10⁻¹⁶ Ω m² along a, 18.1 along b and 26.4 normal to the ab plane, with a harmonic mean of 19.7."]}, "run_times": {"this_property": ["r²SCAN single point with band energies, 7 runs (8 atoms, 240 k-points): from 7 s (bands at 113 k-points) to 26 s (bands at 2,194 k-points) on 16 vCPUs (AMD EPYC), summing to 79 s.", "BoltzTraP2, band interpolation and Boltzmann transport, 4 runs (8 atoms): from 3 s (3 bands, 113 irreducible k-points) to 25 s (4 bands, 2,194 irreducible k-points) on 4 vCPUs (AMD EPYC), summing to 39 s.", "Together these used 24 vCPU-minutes."]}}